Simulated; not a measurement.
{"formula": "LiFeSi2O6", "space_group": "P2_1/c", "property": "effective masses", "method": {"name": "r²SCAN+U without spin–orbit coupling or phonons, as the bare bands' conductivity masses, averaged over each edge's carriers at 300 K", "program": "The DFT code and BoltzTraP2 26.3.1"}, "notes": ["A carrier's mass is the harmonic mean over directions.", "The distance to the next band is the least at one k-point, among the states within 0.1 eV of the edge.", "The moments are held in their order, which a real crystal may have lost at 300 K. Another order, even of nearly the same energy, can halve or double a heavy mass.", "Values are capped at 50 mₑ. A heavier mass is only rough, and the interpolation's noise can make it far too light.", "These masses can depend strongly on the U, and with the same U two codes differed by a quarter in one of our tests. Real carriers in such a crystal may hop as small polarons, which are left out.", "Coordinates of k are in the reciprocal axes of the conventional cell.", "The remaining notes are on the crystal's structure and ground state.", "In our tests on oxides, the gap in r²SCAN with a U missed measured ones by 0.5 eV on average, and was about as often too wide as too narrow.", "r²SCAN+U can choose the wrong magnetic order, or give one to a crystal that really has none."], "caution": "Some of these results are doubtful; see the notes after them.", "structure": {"cell": {"a": 9.27, "b": 8.715, "c": 5.267, "beta": 102.19}, "sites": [["Li", "4e", 0.249, 0.002, 0.0143], ["Fe", "4e", 0.2502, 0.6467, 0.016], ["Si", "4e", 0.0484, 0.1612, 0.2684], ["Si", "4e", 0.4508, 0.1617, 0.7029], ["O", "4e", 0.1087, 0.2336, 0.0245], ["O", "4e", 0.1167, 0.5081, 0.8016], ["O", "4e", 0.1321, 0.6666, 0.2975], ["O", "4e", 0.3682, 0.6647, 0.733], ["O", "4e", 0.3762, 0.5014, 0.2348], ["O", "4e", 0.3957, 0.2206, 0.4042]], "relaxed_in": "r²SCAN+U (U = 2.5 eV on Fe)", "starting_structure": "a measured one from the Crystallography Open Database"}, "values": {"electron_mass_mₑ": 29, "electron_masses_by_direction_mₑ": {"along c": 10, "along b": "over 50", "normal to the bc plane": "over 50"}, "electron_density_of_states_mass_mₑ": 25, "effective_density_of_conduction_states_at_300_K_per_cm3": 3.1e+21, "conduction_bottom_at": "near k = (0.3, 0.5, −0.43)", "distance_to_the_next_conduction_band_of_its_spin_eV": 0.0, "hole_mass_mₑ": 5.2, "hole_masses_by_direction_mₑ": {"along b": 3.4, "at 5° from c": 4.5, "at 5° from the normal to the bc plane": 17}, "hole_density_of_states_mass_mₑ": 8.1, "effective_density_of_valence_states_at_300_K_per_cm3": 5.8e+20, "valence_top_at": "near k = (0.19, 0.5, −0.2)", "distance_to_the_next_valence_band_of_its_spin_eV": 0.0}, "ground_state": {"method": "r²SCAN+U", "program": "dft", "energy_above_hull_meV_per_atom": 0, "magnetic_order": "antiferromagnetic"}, "notes_on_the_results": {"notes": ["Electrons, whose edge lies at a point near k = (0.3, 0.5, −0.43): 10.1 mₑ along c, 370 along b and 850 normal to the bc plane, with a harmonic mean of 29.1. Their density-of-states mass, with all bands and valleys, is 24.8 mₑ. At the edge's own wavevector, the next band of its spin lies 0.02 eV higher. Among the states within 0.1 eV of the edge, that vertical distance falls to zero."], "on_the_method": {"known_error": "We have no test on magnets or on bands as narrow as its electrons' and holes', whose masses depend strongly on the functional and the U, and whose real carriers often hop as small polarons."}}, "run_times": {"this_property": ["r²SCAN+U single point with band energies, 7 runs (40 atoms, 96 k-points, spin-polarised): from 59 s (bands at 16 k-points) to 5.4 min (bands at 320 k-points) on 16 vCPUs, summing to 22 min.", "BoltzTraP2, band interpolation and Boltzmann transport (40 atoms, 22 bands, 581 irreducible k-points): 27 s on 4 vCPUs (AMD EPYC).", "Together these used 5.9 vCPU-hours."]}}